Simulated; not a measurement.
{"formula": "K3Fe(SO4)3", "space_group": "R-3", "property": "orbital make-up of the electronic states", "method": {"name": "r²SCAN+U (U = 2.5 eV on Fe), with Löwdin's projections of the states", "program": "our DFT code", "known_error": "In our tests on eleven compounds of Cr to Ni, VASP's U, which acts on other orbitals than our DFT code's, gave the d states 1 to 9 points more of the valence edge, in one made the lowest empty state another band's, and moved the d states' centre up by up to 0.4 eV and the anion's p down by up to 0.6 in the five where those were compared, while another choice of orbitals often changes a share by 10 to 60% of itself."}, "notes": ["Our DFT code projects the states on free atoms' orbitals, made orthogonal by Löwdin's method, and our own script averages over energy, so counts and shares are approximate.", "A shell's centre is the mean energy of the middle 80% of its filled states, over all its element's atoms, and its marks are the means around their 10% and 90% points. Its count includes its share of the bonds, so a formally empty shell has one too.", "What a shell has below the lowest energy that is counted, as in the 2s bands of N, O and F, is left out, so its count can be short.", "Energies are from the valence-band top, and states are counted down to −12 eV, or −17 for K 3p. A shell may have gaps between its marks, so its centre is a mean and needn't be a level. Weight in a distant band can pull a mark far out, and the centre too.", "The U lowers the filled states of the shell that it acts on and raises the empty ones, so these figures depend on its size.", "The shares of the highest filled and the lowest empty state are means over any states that are degenerate with them. Those within 0.3 eV can differ, since a flatter band nearby can outweigh that state.", "The rest of the states lies in shells that aren't named, such as most elements' outer s, or in no orbital, as between the atoms. Most metals' empty p shells aren't projected on, so their neighbours' counts and shares take in part of that weight.", "The remaining notes are on the crystal's structure and ground state.", "In our tests on oxides, the gap in r²SCAN with a U missed measured ones by 0.5 eV on average, and was about as often too wide as too narrow.", "r²SCAN+U can choose the wrong magnetic order, or give one to a crystal that really has none."], "structure": {"cell": {"a": 14.555, "c": 9.223}, "sites": [["K", "18f", 0.0281, 0.4428, 0.3061], ["Fe", "3a", 0, 0, 0], ["Fe", "3b", 0, 0, 0.5], ["S", "18f", 0.0214, 0.1728, 0.2466], ["O", "18f", 0.0187, 0.8943, 0.6183], ["O", "18f", 0.0257, 0.8996, 0.8812], ["O", "18f", 0.024, 0.7571, 0.7528], ["O", "18f", 0.0925, 0.8635, 0.2422]], "relaxed_in": "r²SCAN+U (U = 2.5 eV on Fe)", "starting_structure": "a guess, made by putting other elements into another crystal's structure, and relaxing or resizing it with learned potentials"}, "values": {"filled_shells": {"K 3p": {"electrons_per_atom": 6.0, "centre_eV": -10.97, "lower_mark_eV": -11.1, "upper_mark_eV": -10.9}, "Fe 3d": {"electrons_per_atom": 5.6, "centre_eV": -5.86, "lower_mark_eV": -8.2, "upper_mark_eV": -2.0}, "S 3p": {"electrons_per_atom": 1.2, "centre_eV": -5.94, "lower_mark_eV": -7.5, "upper_mark_eV": -3.3}, "O 2p": {"electrons_per_atom": 4.9, "centre_eV": -2.74, "lower_mark_eV": -7.0, "upper_mark_eV": -0.4}}, "shares_within_0.3_eV_of_the_valence_band_top_percent": {"O 2p": 96, "Fe 3d": 2, "the rest": 1}, "shares_within_0.3_eV_of_the_conduction_band_bottom_percent": {"Fe 3d": 90, "O 2p": 9, "S 3p": 1, "the rest": 1}, "shares_of_the_highest_filled_state_percent": {"O 2p": 94, "Fe 3d": 5, "the rest": 1}, "shares_of_the_lowest_empty_state_percent": {"Fe 3d": 89, "O 2p": 9, "S 3p": 1, "the rest": 1}}, "ground_state": {"method": "r²SCAN+U", "program": "our DFT code", "energy_above_hull_meV_per_atom": 0, "magnetic_order": "ferrimagnetic"}, "notes_on_the_results": {"notes": ["The highest energy at which K 3p holds most of the states is −10.85 eV, and the next band begins 1.00 eV above that.", "The remaining notes are on the crystal's structure and ground state.", "Its opposed Fe moments are equal, as in an antiferromagnet, and it counts as ferrimagnetic only because no symmetry relates their sites."]}, "run_times": {"this_property": ["Our DFT code, r²SCAN+U single point with density of states (38 atoms, 4×4×4 k-mesh, 8×8×8 k-mesh for the density of states, spin-polarised): 87 s on 16 vCPUs (AMD EPYC)."]}}